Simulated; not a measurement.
{"formula": "In5P3S3", "space_group": "Pmm2", "property": "electronic permittivity and Born charges", "method": {"name": "HSE06 perturbation theory, with the ions held, on the structure from r²SCAN+rVV10", "program": "dft", "known_error": "In our tests of HSE06 on 19 crystals without moments, the electronic permittivity was typically 2% from the measured one, and at worst 35% too low."}, "notes": ["The indices and the reflectance, at normal incidence, hold well below the gap and above the vibrations, and the polarisability is by Clausius and Mossotti's relation. A single permittivity is a mean over directions, and the single index and the reflectance follow from the mean electronic permittivity. The principal indices are listed lowest first, and the birefringence is their spread.", "Tensors have x along a and y in the plane of a and b, and a Born tensor is that of the atom at its site's listed position, with a row for each direction of the field. An element's sites are numbered in the structure's order.", "The structure's stability wasn't tested in HSE06.", "The remaining notes are on the crystal's structure and ground state.", "The gap in r²SCAN+rVV10 is typically 20 to 30% too narrow, by our tests."], "caution": "Some of these results are doubtful; see the notes after them.", "values": {"electronic_permittivity": 6.85, "refractive_index": 2.62, "principal_refractive_indices": [2.596, 2.61, 2.646], "birefringence": 0.05, "reflectance_below_the_gap": 0.2, "electronic_polarisability_Å3_per_formula_unit": 45.5, "electronic_permittivity_tensor": [[7.0, 0, 0], [0, 6.74, 0], [0, 0, 6.81]], "born_charges_e": [{"site": "In1", "mean": 2.3, "tensor": [[2.51, 0, 0], [0, 1.97, 0], [0, 0, 2.43]]}, {"site": "In2", "mean": 2.94, "tensor": [[3.01, 0, 0], [0, 3.44, -0.66], [0, 0.76, 2.36]]}, {"site": "In3", "mean": 2.52, "tensor": [[2.6, 0, 0], [0, 2.2, 0.05], [0, -0.02, 2.77]]}, {"site": "P1", "mean": -2.24, "tensor": [[-2.49, 0, 0], [0, -1.85, 0], [0, 0, -2.39]]}, {"site": "P2", "mean": -2.25, "tensor": [[-2.35, 0, 0], [0, -2.11, -0.05], [0, -0.16, -2.31]]}, {"site": "S1", "mean": -1.97, "tensor": [[-1.02, 0, 0], [0, -3.52, 0], [0, 0, -1.36]]}, {"site": "S2", "mean": -2.26, "tensor": [[-2.76, 0, 0], [0, -1.83, 0.83], [0, 0.59, -2.17]]}]}, "structure": {"cell": {"a": 4.084, "b": 12.206, "c": 5.789}, "sites": [["In", "1a", 0, 0, 0], ["In", "2g", 0, 0.3456, 0.0117], ["In", "2h", 0.5, 0.1722, 0.5046], ["P", "1c", 0.5, 0, 0.2577], ["P", "2g", 0, 0.174, 0.761], ["S", "1b", 0, 0.5, 0.7552], ["S", "2h", 0.5, 0.3451, 0.2736]], "relaxed_in": "r²SCAN+rVV10", "starting_structure": "a calculated one, made by putting other elements into a structure from the Materials Project or the Crystallography Open Database and relaxing it with the learned potential PET-OMat"}, "ground_state": {"method": "r²SCAN+rVV10", "program": "dft", "energy_above_hull_meV_per_atom": 42, "magnetic_order": "none"}, "notes_on_the_results": {"notes": ["Those differ slightly, which adds to the error of any difference between the runs, and can by itself fail a check.", "The field's k-mesh was a little too coarse. So HSE06's response is corrected by two thirds of the change that r²SCAN shows from that mesh to a converged one, since HSE06's electronic permittivity changed by about that share in our tests. Uncorrected, the mean electronic permittivity is 6.65.", "Where the gap without exact exchange is narrow or closed, as it is here, HSE06's electronic permittivity can be far off."]}, "run_times": {"this_property": ["HSE06 single point (11 atoms, 30 k-points): 35 s on 16 vCPUs (Intel Xeon).", "HSE06 DFPT permittivity and Born charges with their ground state (11 atoms, 30 k-points): 11 min on 32 vCPUs (AMD EPYC).", "r²SCAN DFPT permittivity and Born charges with their ground state (11 atoms, 30 k-points): 70 s on 16 vCPUs (Intel Xeon).", "r²SCAN DFPT permittivity and Born charges with their ground state (11 atoms, 80 k-points, 352-point k-mesh for the density and further k-points of its own for the field's response): 47 s on 16 vCPUs (AMD EPYC 9R45).", "Together these used 6.5 vCPU-hours."]}}